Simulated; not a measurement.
{"formula": "Cd(OH)F", "space_group": "P2_12_12_1", "property": "band gap", "method": {"name": "HSE06, without phonons or spin–orbit coupling, but for the values that name the coupling", "program": "dft", "known_error": "In our tests on 31 oxides and halides of Zn, Cd, Ga, In, Ge, Sn or Sb, HSE06's gap was nearly always narrower than the measured one, by 0.55 eV on average."}, "notes": ["HSE06's band edges were sought on its k-mesh, at points where the ground state's bands lie at or near their edges, and where its own levels pointed to a narrower gap. So a place that symmetry doesn't fix is usually taken from those bands, and is only rough.", "Coordinates of k are in the reciprocal axes of the conventional cell."], "structure": {"cell": {"a": 4.815, "b": 5.556, "c": 6.855}, "sites": [["Cd", "4a", 0.2352, 0.0148, 0.1259], ["O", "4a", 0.0108, 0.3751, 0.1217], ["H", "4a", 0.1717, 0.4823, 0.1179], ["F", "4a", 0.0263, 0.3474, 0.6256]], "relaxed_in": "r²SCAN", "starting_structure": "a calculated one from the Open Quantum Materials Database"}, "values": {"band_gap_eV": 3.8, "gap_type": "indirect", "valence_top_at": "near k = (0.43, 0, 0)", "conduction_bottom_at": "Γ", "least_direct_gap_eV": 3.87, "least_direct_gap_at": "Γ", "band_gap_with_spin_orbit_eV": 3.78}, "ground_state": {"method": "r²SCAN", "program": "dft", "energy_above_hull_meV_per_atom": 0, "band_gap_eV": 2.6, "magnetic_order": "none"}, "notes_on_the_results": {"notes": ["The gap with spin–orbit coupling is HSE06's, less the 0.02 eV that the coupling takes from the gap in r²SCAN on this structure."]}, "run_times": {"this_property": ["HSE06 single point with band energies (16 atoms, 54 k-points, bands at 8 k-points): 30 s on 16 vCPUs (Intel Xeon).", "r²SCAN+SOC single point with band energies (16 atoms, 48 k-points, with a search for the band edges over many further k-points): 37 s on 16 vCPUs (Intel Xeon).", "Together these used 18 vCPU-minutes.", "Of these, the runs added for a study of the band edges with spin–orbit coupling (methods run: r²SCAN+SOC) used 9.9 vCPU-minutes.", "A calculation may also rest on runs that weren't added for it."]}}